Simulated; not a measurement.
{"formula": "Zr6RhIn2", "space_group": "P-62m", "property": "relaxed structure and formation energy", "method": {"name": "r²SCAN", "program": "dft", "known_error": "On alloys and other crystals with few anions or none in our tests, it missed measured formation enthalpies by 0.05 eV per atom and volumes by 1.5% on average. Its competing phases and elements may have used any of our builds. Put on one zero, their energies agreed within 0.13 meV per atom in nine of ten, but about one magnetic run in fifty ended in another state."}, "notes": ["A learned potential took the relaxation's first steps, and DFT finished it. No distortion of lower symmetry was looked for, except any that an order of spins or orbitals brings, so the crystal may be unstable against one.", "The hull is built from a list of measured and predicted phases of these elements, in the same method. Most of those were relaxed by a learned potential and then loosely by DFT, which in a few left the potential's cell as it was.", "In our tests the cohesive energies of 22 transition metals missed by 0.4 eV per atom on average, and a compound carries its elements' errors in proportion.", "The states at the Fermi level are averaged over about 0.1 eV.", "A label such as Zr1 counts that element's sites, in the structure's order.", "The formation energy is relative to ω-Zr (lower in r²SCAN than its usual form), fcc Rh and tetragonal In.", "Our list of phases has no other structure of this formula, so none was compared."], "caution": "Some of these results are doubtful; see the notes after them.", "values": {"formation_energy_eV_per_atom": -0.426, "energy_above_hull_meV_per_atom": 19, "cohesive_energy_eV_per_atom": 5.36, "band_gap_eV": 0.0, "states_at_fermi_level_per_eV_per_atom": 1.0, "unenhanced_sommerfeld_coefficient_mJ_per_K2_per_mol_of_atoms": 2.36, "density_g_per_cm3": 7.37, "volume_Å3_per_atom": 22.02, "magnetic_order": "ferromagnetic", "kind_of_order_is_decided_in_this_method": false, "net_moment_μB_per_formula_unit": 1.31, "dimensions_of_bonding": 3, "is_polar": false, "nearest_neighbours_Å": {"Zr–Rh": 2.68, "Zr–In": 3.04}, "neighbours": {"Zr1": "4 In at 3.04 Å, 1 Rh at 3.23 Å and 8 Zr (4 at 3.31, 2 at 3.36 and 2 at 3.42 Å)", "Zr2": "2 Rh at 2.68 Å (79° apart), 2 In at 3.12 Å and 10 Zr at 3.31 to 3.56 Å", "Rh": "9 Zr (6 at 2.68 and 3 at 3.23 Å)", "In": "9 Zr (6 at 3.04 and 3 at 3.12 Å) and 2 In at 3.42 Å"}, "shortest_distances_of_other_pairs_Å": {"Rh–Rh": 3.42}, "lowest_mixture_of_other_formulas": [{"formula": "Zr3In", "space_group": "Pm-3m", "share_of_atoms": 0.691, "formation_energy_eV_per_atom": -0.298, "structure_is_from": "the Materials Project"}, {"formula": "ZrRh", "space_group": "Pnma", "share_of_atoms": 0.173, "formation_energy_eV_per_atom": -0.871, "structure_is_from": "the Materials Project"}, {"formula": "Zr5Rh2In4", "space_group": "Pbam", "share_of_atoms": 0.136, "formation_energy_eV_per_atom": -0.647, "structure_is_from": "the Materials Project"}], "energy_above_that_mixture_meV_per_atom": 19}, "structure": {"cell": {"a": 8.182, "c": 3.419}, "sites": [["Zr", "3f", 0.3954, 0, 0], ["Zr", "3g", 0.7484, 0, 0.5], ["Rh", "1a", 0, 0, 0], ["In", "2d", "1/3", "2/3", 0.5]], "relaxed_in": "r²SCAN", "before_relaxation": {"source": "a calculated one from the Alexandria database", "space_group": "P-62m", "cell": {"a": 8.217, "c": 3.406}, "sites": [["Zr", "3f", 0.3937, 0, 0], ["Zr", "3g", 0.7453, 0, 0.5], ["Rh", "1a", 0, 0, 0], ["In", "2d", "1/3", "2/3", 0.5]]}}, "notes_on_the_results": {"notes": ["The magnetic order is undecided, since the lowest states are too close to rank with confidence. DFT often gives a metal weak moments that the real one lacks, so this one's may not be real."]}, "run_times": {"relaxation_and_ground_state": ["The learned potential PET-MAD, first guess at the structure, which DFT may not use (9 atoms): 15 s on 4 vCPUs (AMD EPYC).", "r²SCAN single point, 9 runs (9 atoms): from 13 s (250 k-points, light settings) to 48 s (540 k-points, spin-polarised) on 4 vCPUs (AMD EPYC), summing to 3.9 min.", "r²SCAN single point, 3 runs (spin-polarised, light settings): from 19 s (9 atoms, 250 k-points) to 32 s (18 atoms, 180 k-points) on 16 vCPUs (AMD EPYC), summing to 76 s.", "r²SCAN relaxation (9 atoms, 275 k-points, 5 steps): 25 s on 4 vCPUs (AMD EPYC).", "r²SCAN relaxation (9 atoms, 540 k-points, 4 steps): 13 s on 16 vCPUs (AMD EPYC).", "r²SCAN single point with band energies (9 atoms, 540 k-points, bands at 118 k-points, spin-polarised): 30 s on 16 vCPUs (AMD EPYC).", "Together these used 50 vCPU-minutes."]}}